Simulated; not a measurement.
{"series": "Cd on C's site in different crystals, at a charge of +1, as a scatterer of heat", "what_changes": "the host, in order of its own conductivity", "about": "These values are gathered from the members' own records, and the series may have further members that aren't given here. A pair of members is compared in the methods that have both. The methods disagree on it if two put it in opposite orders, each by more than any stated margin, and it's otherwise too close to tell if one is within that margin. Signs are counted likewise. A percentage is null where the mean size is within the margin. Agreement between methods doesn't show that they're right.", "quantities": [{"quantity": "the thermal resistivity that 1e20 defects per cm³ add at 300 K, in m K/kW", "methods_and_checks": ["Each value is from VASP's force constants in that method, our T-matrix for one defect, and phono3py's Boltzmann equation, with our own sum over the three lowest branches. HSE06 and PBEsol take part of their force constants from r²SCAN, so the three aren't independent. Scattering by free carriers is left out, and for dopants that give them the measured added resistivity is typically four times r²SCAN's. For other impurities r²SCAN's is typically off by a factor of 1.6, either way. Both missed our pass mark of 1.5. Defects nearly always lower the conductivity, so the tally of signs says little here."], "members": [{"member": "3C-SiC", "r²SCAN": 4.0, "HSE06": 4.01, "PBEsol": 4.26}, {"member": "diamond", "r²SCAN": 1.61, "HSE06": 1.49, "PBEsol": 1.63}], "agreement": {"all methods": {"on_each_member's_sign": {"agree": 2, "disagree": 0}, "on_each_pair's_order": {"agree": 1, "disagree": 0}}, "HSE06 against r²SCAN": {"on_each_member's_sign": {"agree": 2, "disagree": 0}, "on_each_pair's_order": {"agree": 1, "disagree": 0}, "mean_difference": -0.055, "mean_absolute_difference_as_percent_of_the_mean_size": 2.3, "mean_absolute_difference_in_changes_between_members_as_percent_of_their_mean_size": 5.4}, "PBEsol against r²SCAN": {"on_each_member's_sign": {"agree": 2, "disagree": 0}, "on_each_pair's_order": {"agree": 1, "disagree": 0}, "mean_difference": 0.14, "mean_absolute_difference_as_percent_of_the_mean_size": 5.0, "mean_absolute_difference_in_changes_between_members_as_percent_of_their_mean_size": 10.0}}}, {"quantity": "the fall in the conductivity, as a mean over directions, at 300 K with 1e20 defects per cm³, in per cent", "methods_and_checks": ["Each value is from VASP's force constants in that method, our T-matrix for one defect, and phono3py's Boltzmann equation, with our own sum over the three lowest branches. HSE06 and PBEsol take part of their force constants from r²SCAN, so the three aren't independent. Scattering by free carriers is left out, and for dopants that give them the measured added resistivity is typically four times r²SCAN's. For other impurities r²SCAN's is typically off by a factor of 1.6, either way. Both missed our pass mark of 1.5. Defects nearly always lower the conductivity, so the tally of signs says little here."], "members": [{"member": "3C-SiC", "r²SCAN": 65.6, "HSE06": 67.4, "PBEsol": 66.4}, {"member": "diamond", "r²SCAN": 78.4, "HSE06": 78.9, "PBEsol": 78.4}], "agreement": {"margin": 1.0, "all methods": {"on_each_member's_sign": {"agree": 2, "disagree": 0}, "on_each_pair's_order": {"agree": 1, "disagree": 0}}, "HSE06 against r²SCAN": {"on_each_member's_sign": {"agree": 2, "disagree": 0}, "on_each_pair's_order": {"agree": 1, "disagree": 0}, "mean_difference": 1.15, "mean_absolute_difference_as_percent_of_the_mean_size": 1.6, "mean_absolute_difference_in_changes_between_members_as_percent_of_their_mean_size": 10.2}, "PBEsol against r²SCAN": {"on_each_member's_sign": {"agree": 2, "disagree": 0}, "on_each_pair's_order": {"agree": 1, "disagree": 0}, "mean_difference": 0.4, "mean_absolute_difference_as_percent_of_the_mean_size": 0.6, "mean_absolute_difference_in_changes_between_members_as_percent_of_their_mean_size": 6.3}}}, {"quantity": "the guest's mean stiffness against being moved alone, as a change in per cent from that of the atom that it replaces", "methods_and_checks": ["Each value is from VASP's force constants in that method, our T-matrix for one defect, and phono3py's Boltzmann equation, with our own sum over the three lowest branches. HSE06 and PBEsol take part of their force constants from r²SCAN, so the three aren't independent. Scattering by free carriers is left out, and for dopants that give them the measured added resistivity is typically four times r²SCAN's. For other impurities r²SCAN's is typically off by a factor of 1.6, either way. Both missed our pass mark of 1.5."], "members": [{"member": "3C-SiC", "r²SCAN": -33.0, "HSE06": -36.0, "PBEsol": -38.0}, {"member": "diamond", "r²SCAN": -21.0, "HSE06": -23.0, "PBEsol": -20.0}], "agreement": {"margin": 2.0, "all methods": {"on_each_member's_sign": {"agree": 2, "disagree": 0}, "on_each_pair's_order": {"agree": 1, "disagree": 0}}, "HSE06 against r²SCAN": {"on_each_member's_sign": {"agree": 2, "disagree": 0}, "on_each_pair's_order": {"agree": 1, "disagree": 0}, "mean_difference": -2.5, "mean_absolute_difference_as_percent_of_the_mean_size": 9.3, "mean_absolute_difference_in_changes_between_members_as_percent_of_their_mean_size": 8.3}, "PBEsol against r²SCAN": {"on_each_member's_sign": {"agree": 2, "disagree": 0}, "on_each_pair's_order": {"agree": 1, "disagree": 0}, "mean_difference": -2.0, "mean_absolute_difference_as_percent_of_the_mean_size": 11.1, "mean_absolute_difference_in_changes_between_members_as_percent_of_their_mean_size": 50.0}}}]}